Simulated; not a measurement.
{"formula": "Er3GaS6", "space_group": "Cmc2_1", "property": "elastic stiffness", "method": {"name": "r²SCAN, from the stresses under strains of about 1% with the atoms relaxed, at 0 K", "program": "our DFT code", "known_error": "In our tests of r²SCAN on semiconductors and insulators without moments, the bulk modulus was typically 6% from the measured one (167 crystals), and the shear modulus 4%, mostly too high (57)."}, "notes": ["The constants are the independent ones, in Voigt's notation, with x along a and y in the plane of a and b.", "The first three moduli are a polycrystal's, as Hill's means of Reuss's and Voigt's bounds, and they give the sound speeds and the Debye temperature. The hydrostatic bulk modulus is a single crystal's, in the limit of zero pressure. The minimum conductivity is Cahill's estimate of what vibrations alone would carry in the same solid fully disordered, at high temperature, and isn't the crystal's.", "An elastically stable crystal can still have unstable vibrations.", "With 4f held in the core, any softening from those electrons' order or their response to a strain is left out. In our tests on 19 such crystals of trivalent lanthanides, eight of them elements, the bulk modulus was typically 4% from the measured one.", "The remaining notes are on the crystal's structure and ground state.", "Er is calculated as trivalent, with its 4f electrons held in the core, so their moment and levels are left out. Its PAW file is pslibrary's, regenerated with an added f projector that was set by agreement with VASP.", "The gap in r²SCAN is usually too narrow, but the 4f levels that are left out, above all Pr's and Tb's, can really lie inside a wide gap, and make the real one narrower still."], "structure": {"cell": {"a": 10.581, "b": 13.147, "c": 6.39}, "sites": [["Er", "4a", 0, 0.0975, 0], ["Er", "8b", 0.1849, 0.4006, 0.09], ["Ga", "4a", 0, 0.2987, 0.6259], ["S", "4a", 0, 0.2826, 0.2739], ["S", "4a", 0, 0.4596, 0.7726], ["S", "8b", 0.1659, 0.232, 0.8067], ["S", "8b", 0.1628, 0.0311, 0.2936]], "relaxed_in": "r²SCAN", "starting_structure": "a measured one from the Crystallography Open Database"}, "values": {"bulk_modulus_GPa": 73.1, "shear_modulus_GPa": 35.0, "young_modulus_GPa": 90.6, "poisson_ratio": 0.29, "elastically_stable": true, "elastic_constants_GPa": {"C11": 151, "C12": 38.3, "C13": 44.9, "C22": 123, "C23": 36.1, "C33": 150, "C44": 26.8, "C55": 29.2, "C66": 25.9}, "density_g_per_cm3": 5.71, "hydrostatic_bulk_modulus_GPa": 72.6, "bulk_modulus_bounds_GPa": [72.6, 73.6], "shear_modulus_bounds_GPa": [33.4, 36.7], "universal_anisotropy_index": 0.5, "bulk_over_shear_modulus": 2.09, "young_moduli_along_x_y_z_GPa": [131, 109, 131], "linear_compressibilities_along_x_y_z_per_TPa": [3.97, 5.69, 4.11], "longitudinal_sound_speed_km_per_s": 4.58, "transverse_sound_speed_km_per_s": 2.48, "mean_sound_speed_km_per_s": 2.76, "debye_temperature_K": 293, "minimum_lattice_thermal_conductivity_W_per_m_K": 0.67}, "measured": ["Measured: density 5.83 g/cm³ (orthorhombic, X-ray density)."], "ground_state": {"method": "r²SCAN", "program": "our DFT code", "energy_above_hull_meV_per_atom": 0, "magnetic_order_without_4f_moments": "none"}, "run_times": {"this_property": ["Our DFT code, r²SCAN relaxation in a fixed cell for the elastic constants, 7 runs (20 atoms, 48 k-points): from 21 s (3 steps) to 47 s (5 steps) on 16 vCPUs (AMD EPYC), summing to 4.3 min."]}}